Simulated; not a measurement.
{"formula": "CsNaAu", "space_group": "I4/mmm", "property": "relaxed structure and formation energy", "method": {"name": "r²SCAN", "program": "our DFT code", "known_error": "On alloys and other crystals with few anions or none in our tests, it missed measured formation enthalpies by 0.05 eV per atom and volumes by 1.5% on average. Its competing phases and elements may have used any of our builds. Put on one zero, their energies agreed within 0.13 meV per atom in nine of ten, but about one magnetic run in fifty ended in another state."}, "notes": ["A learned potential took the relaxation's first steps, and DFT finished it. No distortion of lower symmetry was looked for, except any that an order of spins or orbitals brings, so the crystal may be unstable against one.", "The values with spin–orbit coupling rest on a further run, with no atom moved. All the others leave it out. In our tests on six compounds, our DFT code and VASP differed by 0.01 eV per atom on average in the coupling's effect on the formation energy.", "The hull is built from a list of measured and predicted phases of these elements, in the same method. Most of those were relaxed by a learned potential and then loosely by DFT, which in a few left the potential's cell as it was.", "In our tests the cohesive energies of 22 transition metals missed by 0.4 eV per atom on average, and a compound carries its elements' errors in proportion.", "The states at the Fermi level are averaged over about 0.1 eV.", "The formation energy is relative to bcc Cs, bcc Na and fcc Au.", "Our list of phases has no other structure of this formula, so none was compared."], "structure": {"cell": {"a": 5.272, "c": 16.39}, "sites": [["Cs", "4e", 0, 0, 0.1838], ["Na", "4c", 0, 0.5, 0], ["Au", "4e", 0, 0, 0.4124]], "relaxed_in": "r²SCAN", "before_relaxation": {"source": "a calculated one from the Alexandria database", "space_group": "I4/mmm", "cell": {"a": 5.302, "c": 16.697}, "sites": [["Cs", "4e", 0, 0, 0.1809], ["Na", "4c", 0, 0.5, 0], ["Au", "4e", 0, 0, 0.4108]]}}, "values": {"formation_energy_eV_per_atom": -0.253, "energy_above_hull_meV_per_atom": 15, "cohesive_energy_eV_per_atom": 1.98, "band_gap_eV": 0.0, "states_at_fermi_level_per_eV_per_atom": 0.35, "unenhanced_sommerfeld_coefficient_mJ_per_K2_per_mol_of_atoms": 0.83, "density_g_per_cm3": 5.14, "volume_Å3_per_atom": 37.97, "magnetic_order": "none", "formation_energy_with_spin_orbit_eV_per_atom": -0.233, "band_gap_with_spin_orbit_eV": 0.0, "states_at_fermi_level_with_spin_orbit_per_eV_per_atom": 0.38, "dimensions_of_bonding": 3, "is_polar": false, "nearest_neighbours_Å": {"Au–Au": 2.87, "Na–Au": 3.0, "Cs–Au": 3.75}, "neighbours": {"Cs": "5 Au (1 at 3.75 and 4 at 4.05 Å), 4 Na at 4.00 Å and 4 Cs at 4.31 Å", "Na": "4 Au at 3.00 Å, 4 Na at 3.73 Å and 4 Cs at 4.00 Å", "Au": "1 Au at 2.87 Å, 4 Na at 3.00 Å and 5 Cs (1 at 3.75 and 4 at 4.05 Å)"}, "lowest_mixture_of_other_formulas": [{"formula": "Na2Au", "space_group": "I4/mcm", "share_of_atoms": 0.5, "formation_energy_eV_per_atom": -0.284, "structure_is_from": "the Materials Project"}, {"formula": "Cs5Au4", "space_group": "Pnma", "share_of_atoms": 0.375, "formation_energy_eV_per_atom": -0.335, "structure_is_by_analogy": true}, {"formula": "Cs", "share_of_atoms": 0.125}], "energy_above_that_mixture_meV_per_atom": 15}, "notes_on_the_results": {"notes": ["The relaxed crystal is itself among the listed phases, one from Alexandria.", "No lower state came from starting with parallel spins."]}, "run_times": {"relaxation_and_ground_state": ["The learned potential PET-MAD, first guess at the structure, which DFT may not use (6 atoms): 9 s on 4 vCPUs (AMD EPYC).", "Our DFT code, r²SCAN single point, 4 runs (6 atoms): from 4 s (36 k-points, spin-polarised) to 8 s (147 k-points, spin-polarised, light settings) on 4 vCPUs (AMD EPYC), summing to 22 s.", "Our DFT code, r²SCAN relaxation (6 atoms, 200 k-points, 5 steps): 10 s on 4 vCPUs (AMD EPYC).", "Our DFT code, r²SCAN relaxation (6 atoms, 392 k-points, 4 steps): 5 s on 16 vCPUs (AMD EPYC).", "Our DFT code, r²SCAN single point with band energies (6 atoms, 243 k-points, bands at 111 k-points): 10 s on 4 vCPUs (AMD EPYC).", "Our DFT code, r²SCAN single point with density of states (6 atoms, 147 k-points, 1,176-point k-mesh for the density of states): 8 s on 4 vCPUs (AMD EPYC).", "Our DFT code, r²SCAN+SOC single point with density of states (6 atoms, 147 k-points, 1,176-point k-mesh for the density of states): 11 s on 16 vCPUs (AMD EPYC).", "Together these used 8.2 vCPU-minutes."]}}